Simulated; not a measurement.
{"formula": "CaBiF5", "space_group": "C2/c", "property": "spin–orbit splittings at the band edges", "method": {"name": "r²SCAN with spin–orbit coupling", "program": "dft", "known_error": "In our tests on 11 semiconductors with no atom heavier than tellurium, r²SCAN's split-off energies were typically 5% under the measured ones (in Carrier and Wei, arXiv:cond-mat/0403409), while its gaps are usually too narrow, and its spin splittings have had only one test against measurement (Sakano et al., arXiv:1205.3005)."}, "notes": ["The bands, and so the gap, were made self-consistent with spin–orbit coupling, with no atom moved.", "The crystal has an inversion, which with time reversal keeps every level twofold, so no band's spins are split.", "Coordinates of k are in the reciprocal axes of the conventional cell.", "The remaining notes are on the crystal's structure and ground state.", "Without spin–orbit coupling, the gap in r²SCAN of a compound of Pb, Bi or Po can be far wider than the real one, as it is in PbTe and Bi₂Te₃.", "With spin–orbit coupling a gap in r²SCAN is usually too narrow, so it needn't be nearer the real one than the gap without."], "caution": "The crystal's structure or ground state is in some doubt; see the notes after the results.", "values": {"r²SCAN_gap_without_the_coupling_eV": 4.33, "r²SCAN_gap_with_the_coupling_eV": 3.78, "valence_top_at": "near k = (0, 0.5, 0)", "conduction_bottom_at": "near k = (0, 0.5, 0)", "valence_spin_splitting_meV": 0, "valence_spin_splitting_coefficient_α_eV_Å": 0, "conduction_spin_splitting_meV": 0, "conduction_spin_splitting_coefficient_α_eV_Å": 0}, "structure": {"cell": {"a": 9.687, "b": 7.099, "c": 8.332, "beta": 114.63}, "sites": [["Ca", "4e", 0, 0.4699, 0.25], ["Bi", "4a", 0, 0, 0], ["F", "4e", 0, 0.1358, 0.25], ["F", "8f", 0.0138, 0.3135, 0.9569], ["F", "8f", 0.2497, 0.4672, 0.3643]], "relaxed_in": "r²SCAN", "starting_structure": "a calculated one from the Alexandria database"}, "ground_state": {"method": "r²SCAN", "program": "dft", "energy_above_hull_meV_per_atom": 137, "magnetic_order": "none"}, "notes_on_the_results": {"notes": ["Without the coupling, neither edge is a threefold level that lies clear of the other bands, so no split-off energy is given.", "The remaining notes are on the crystal's structure and ground state.", "Another structure of this formula, one from the Materials Project in space group P2_1/c, lies 99 meV per atom below the crystal."]}, "run_times": {"this_property": ["r²SCAN+SOC single point with band energies (14 atoms, 45 k-points, with a search for the band edges over many further k-points): 17 s on 16 vCPUs (AMD EPYC)."]}}